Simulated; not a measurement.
{"formula": "TlAgSe2", "space_group": "P6_3/mcm", "property": "relaxed structure and ground state", "method": {"name": "r²SCANh", "program": "dft", "in_general": "The crystal is relaxed with density functional theory in a plane-wave PAW code, using r²SCANh, a hybrid of r²SCAN with a tenth of exact exchange, with spin. DFT starts from a learned potential's guess (PET-MAD or PET-OMat) where that lies near the starting structure, and from the starting structure too where the guess goes far. A few collinear magnetic orders are tried wherever a moment survives, and the relaxation keeps the starting symmetry unless such an order lowers it. All this is at 0 K, for perfectly ordered crystals, without zero-point energy, spin–orbit coupling, a Hubbard U or long-range dispersion forces. Here r²SCAN relaxes each crystal first and searches its magnetic orders. r²SCANh then relaxes it again on a coarser k-mesh, and its energy is corrected to the usual mesh by the change that r²SCAN shows between the two. That leaves an error of about 2 meV per atom in an insulator, and up to 20 in a metal. Where both functionals give a crystal no moments and a gap of over 0.15 eV, and r²SCAN shows that the coarser mesh displaces its structure, that is corrected in the same way."}, "notes": ["r²SCANh began from r²SCAN's result, and ran on a coarser k-mesh. Its energy is corrected to the usual mesh by the change that r²SCAN shows between the two, which in a metal leaves it uncertain by 5 to 20 meV per atom."], "caution": "Some of these results are doubtful; see the notes after them.", "structure": {"cell": {"a": 10.293, "c": 7.342}, "sites": [["Tl", "2a", 0, 0, 0.25], ["Tl", "4c", "1/3", "2/3", 0.25], ["Ag", "6g", 0.2936, 0, 0.25], ["Se", "12i", 0.2045, 0.409, 0]], "relaxed_in": "r²SCANh", "starting_structure": "a measured one from the Crystallography Open Database", "before_relaxation": {"space_group": "P-31m", "cell": {"a": 9.7, "c": 8.25}, "sites": [["Tl", "2e", 0, 0, 0.242], ["Tl", "4h", "1/3", "2/3", 0.242], ["Ag", "6k", 0.35, 0, 0.242], ["Se", "6i", 0.142, 0.858, 0], ["Se", "6j", 0.142, 0.858, 0.5]]}}, "values": {"volume_Å3_per_atom": 28.07, "density_g_per_cm3": 6.95, "formation_energy_eV_per_atom": 0.07, "band_gap_eV": 0.0, "magnetic_order": "ferromagnetic", "net_spin_moment_μB_per_formula_unit": 0.31, "largest_atomic_spin_moment_μB": 0.11}, "measured": ["The calculation began from the structure of COD 1509541 (Kristallografiya 10 199 1965)."], "notes_on_the_results": {"notes": ["Relaxed TlAgSe₂: space group P6_3/mcm, 24 atoms in the primitive cell, 28.07 Å³ per atom, 6.95 g/cm³", "The crystal began in space group P-31m with 24 atoms in the primitive cell, and ended within 0.03 Å of this higher symmetry.", "Neighbours: Tl1 has 3 Ag at 3.02 Å and 2 Tl at 3.67 Å. Tl2 has 6 Se at 2.94 Å [TlSe₆ trigonal prism]. Ag has 4 Se at 2.59 Å and 1 Tl at 3.02 Å [AgSe₄ square]. Se has 2 Ag at 2.59 Å (133° apart) and 2 Tl at 2.94 Å.", "DFT ends in this structure both from the starting structure and from a learned potential's guess. Those two relaxations were in r²SCAN, from whose result r²SCANh went on.", "Formation energy: 0.070 eV per atom, from hcp Tl (space group P6_3/mmc), fcc Ag (space group Fm-3m) and trigonal Se (space group P3_121).", "Magnetism: ferromagnetic, with a net moment of 0.31 μB per formula unit (μ₀M = 0.032 T). The moments within atomic spheres, whose radii are about 0.4 of each atom's shortest bond and so grow with it, are Se 0.10 μB. r²SCAN gives smaller moments or none. These came from a start with parallel high spins in r²SCANh, which ended 3 meV per atom below its run from r²SCAN's state, before any atom moved. Opposed spins of that size weren't tried, so they may lie lower.", "r²SCAN had relaxed the crystal to 28.27 Å³ per atom.", "The first relaxation, in r²SCAN, raised the symmetry, so r²SCANh was also started from the starting structure. That start ended within 20 meV per atom of the first, which is too near to rank them on these k-meshes. The first one's result is given.", "Band gap (r²SCANh): none, so it is a metal."], "on_the_method": {"caveats": ["This structure dates from 1965 and is probably wrong: it has flat rings of six Se, and most of its Tl has no bond to Se."]}}, "run_times": {"this_calculation": ["The learned potential PET-MAD, first guess at the structure, which DFT may not use (24 atoms): 13 s on 4 vCPUs (AMD EPYC).", "r²SCAN single point, 7 runs (24 atoms): from 11 s (12 k-points) to 2.4 min (24 k-points, spin-polarised) on 4 vCPUs, summing to 5.8 min.", "r²SCAN single point, 19 runs: from 9 s (24 atoms, 80 k-points, light settings) to 95 s (24 atoms, 175 k-points, spin-polarised) on 16 vCPUs, summing to 11 min.", "r²SCAN relaxation, 5 runs (24 atoms): from 14 s (36 k-points, 2 steps) to 73 s (80 k-points, spin-polarised, 7 steps) on 16 vCPUs, summing to 4.6 min.", "r²SCANh single point, 4 runs (24 atoms, 12 k-points): 2.6 to 5.4 min each on 16 vCPUs, summing to 14 min.", "r²SCANh single point, 4 runs (24 atoms, 12 k-points, spin-polarised): 3.9 to 7.1 min each on 32 vCPUs, summing to 22 min.", "PBEsol+U single point, 2 runs (24 atoms, 2×2×2 k-mesh, spin-polarised): 20 to 39 s each on 4 vCPUs (Intel Xeon).", "r²SCANh relaxation, 4 runs (24 atoms): from 3.1 min (12 k-points, 3 steps) to 90 min (12 k-points, spin-polarised, 21 steps) on 32 vCPUs, summing to 2.3 h.", "r²SCANh relaxation, 2 runs (24 atoms, 12 k-points): 7.0 min (4 steps) and 2.4 h (17 steps) on 16 vCPUs.", "Together these used 133 vCPU-hours."]}}